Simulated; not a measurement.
{"formula": "Ba2SrBiO6", "space_group": "P-31c", "property": "Bader charges", "method": {"name": "r²SCAN, with Bader's analysis of the density", "program": "our DFT code", "known_error": "In our tests on over 100 crystals, our DFT code's and VASP's mean charges of an element differed by 0.01 e in the median, and by about 0.3 e at most, in perchlorates, where our DFT code's match a calculation with all the electrons."}, "notes": ["A Bader charge is not an oxidation state: in a salt it's usually smaller, and in an alloy it also counts how the atoms share the space.", "Our own script averages the atoms' charges, and gives any maximum of the density on a bond between two like atoms of a non-metal or metalloid to those atoms.", "Electrons between the atoms, as in an electride, count as an atom's unless the density has a maximum there.", "The values leave out spin–orbit coupling.", "The remaining notes are on the crystal's structure and ground state.", "r²SCAN can give a metal moments that are too large, or that the real one lacks, and can choose the wrong order."], "caution": "The crystal's structure or ground state is in some doubt; see the notes after the results.", "structure": {"cell": {"a": 6.299, "c": 11.319}, "sites": [["Ba", "4f", "1/3", "2/3", 0.5598], ["Sr", "2a", 0, 0, 0.25], ["Bi", "2c", "1/3", "2/3", 0.25], ["O", "12i", 0.0757, 0.3851, 0.1398]], "relaxed_in": "r²SCAN", "starting_structure": "a calculated one from the Open Quantum Materials Database"}, "values": {"mean_charges_e": {"Ba": 1.59, "Sr": 1.63, "Bi": 2.55, "O": -1.23}, "mean_basin_volumes_Å3": {"Ba": 26.1, "Sr": 18.4, "Bi": 12.6, "O": 18.2}}, "ground_state": {"method": "r²SCAN", "program": "our DFT code", "energy_above_hull_meV_per_atom": 137, "magnetic_order": "ferromagnetic", "kind_of_order_is_decided_in_this_method": false}, "notes_on_the_results": {"notes": ["The remaining notes are on the crystal's structure and ground state.", "The crystal's carriers and moments are those of holes in its anions' p bands. A functional without exact exchange spreads such holes too far, and so can a hybrid on the same symmetric structure. A real crystal would probably trap them, on single anions or in bonds between two, and not be a magnetic metal."]}, "run_times": {"this_property": ["Our DFT code, r²SCAN single point with Bader charges (20 atoms, 320 k-points, spin-polarised): 71 s on 16 vCPUs (Intel Xeon)."]}}